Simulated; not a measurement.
{"formula": "PrAgSn", "space_group": "P6_3mc", "property": "Seebeck coefficient against doping and temperature", "of": {"carriers": "holes"}, "method": {"name": "Boltzmann equation at a constant relaxation time, on r²SCAN's bands with spin–orbit coupling", "program": "VASP 6.6.1 and BoltzTraP2 26.3.1", "known_error": "In our tests on six undoped semimetals at 300 K, it had the wrong sign in four, and missed the measured coefficients by 9 to 177 μV/K. In later tests with our DFT code on ScAs and WSi₂, whose bands overlap by over 1 eV, it had the right signs, and missed their small coefficients by up to 7 μV/K. Our only test on a doped crystal whose bands overlap by over 0.1 eV in r²SCAN was Cu₃SbSe₄, which is really a semiconductor, and there it missed measured coefficients by up to 340 μV/K."}, "notes": ["The bands are VASP's, with its own PAW files, since our DFT code can't give spin–orbit coupling with the PAW files that we made to hold 4f in the core. So their gap without the coupling can differ from the ground state's.", "BoltzTraP2 interpolated the bands from 668 k-points that symmetry leaves distinct, and misses further points near the edges by about 2 meV.", "Each mass is that of one parabolic band with as many holes and the same conductivity or Seebeck coefficient. Those are of the holes alone, and count the undoped crystal's own among them.", "The values without an axis are for grains of all orientations side by side.", "While one sign of carrier conducts, the coefficient depends on how the relaxation time changes with energy, and not on its length. The second set of values has scattering in proportion to the density of states, which in doped crystals missed measurements by more, nearly always falling short, and sometimes had the wrong sign. Among undoped semimetals it had the measured sign in CoSi, NbP, NbAs, TaAs and ScAs, but on r²SCAN's bands not in Fe₂VAl.", "Doping only moves the Fermi level in the static crystal's bands, which is crude at 10²¹ per cm³. Phonon drag and polarons are left out, and whether the crystal can be so doped or so heated isn't calculated.", "The remaining notes are on the crystal's structure and ground state.", "Pr is calculated as trivalent, with its 4f electrons held in the core, so their moment and levels are left out. Its PAW file is pslibrary's, regenerated with an added f projector that was set by agreement with VASP.", "The ground state's values with spin–orbit coupling are our DFT code's without it, plus the changes that VASP finds in r²SCAN, since our DFT code can't add it with our PAW files that hold 4f electrons in the core."], "caution": "Some of these results are doubtful; see the notes after them.", "values": {"net_doping_per_cm3": [1e+18, 1e+19, 1e+20, 1e+21], "seebeck_coefficient_microvolt_per_K": {"300 K": [-21, -21, -18, 19], "600 K": [-30, -30, -25, 35], "900 K": [-31, -31, -25, 44]}, "seebeck_coefficient_with_scattering_by_density_of_states_microvolt_per_K": {"300 K": [55, 56, 65, -32], "600 K": [67, 67, 60, -50], "900 K": [47, 46, 38, -43]}, "seebeck_coefficient_by_axis_microvolt_per_K": {"a": {"300 K": [-17, -17, -16, 13], "600 K": [-24, -24, -21, 25], "900 K": [-25, -24, -21, 34]}, "c": {"300 K": [-40, -39, -33, 39], "600 K": [-62, -61, -49, 67], "900 K": [-62, -60, -47, 80]}}, "conductivity_over_relaxation_time_1e18_per_ohm_m_s": {"300 K": [48, 48, 45, 49], "600 K": [49, 49, 47, 52], "900 K": [51, 51, 49, 55]}, "conductivity_over_relaxation_time_by_axis_1e18_per_ohm_m_s": {"a": {"300 K": [61, 61, 58, 56], "600 K": [61, 61, 59, 59], "900 K": [62, 62, 61, 63]}, "c": {"300 K": [22, 22, 20, 36], "600 K": [24, 24, 22, 37], "900 K": [28, 28, 26, 38]}}, "undoped_seebeck_coefficient_microvolt_per_K": {"300 K": -21, "600 K": -30, "900 K": -31}, "undoped_seebeck_coefficient_with_scattering_by_density_of_states_microvolt_per_K": {"300 K": 55, "600 K": 67, "900 K": 47}, "undoped_seebeck_coefficient_by_axis_microvolt_per_K": {"a": {"300 K": -17, "600 K": -24, "900 K": -25}, "c": {"300 K": -40, "600 K": -62, "900 K": -62}}, "undoped_conductivity_over_relaxation_time_1e18_per_ohm_m_s": {"300 K": 48, "600 K": 49, "900 K": 51}, "undoped_conductivity_over_relaxation_time_by_axis_1e18_per_ohm_m_s": {"a": {"300 K": 61, "600 K": 61, "900 K": 62}, "c": {"300 K": 22, "600 K": 24, "900 K": 28}}, "undoped_carriers_of_each_sign_per_cm3": {"300 K": 2.5e+20, "600 K": 2.8e+20, "900 K": 3.5e+20}, "fermi_level_below_the_valence_band_top_eV": {"300 K": [0.56, 0.56, 0.58, 0.89], "600 K": [0.58, 0.58, 0.6, 0.88], "900 K": [0.61, 0.61, 0.63, 0.86]}, "conductivity_mass_in_electron_masses": {"300 K": [0.21, 0.21, 0.21, 0.57], "600 K": [0.23, 0.23, 0.24, 0.55], "900 K": [0.27, 0.27, 0.28, 0.53]}, "seebeck_mass_in_electron_masses": {"300 K": [0.2, 0.2, 0.19, 0.64], "600 K": [0.19, 0.19, 0.18, 0.61], "900 K": [0.21, 0.21, 0.21, 0.59]}, "highest_power_factor_over_relaxation_time_1e10_W_per_m_K2_s": {"300 K": 1.8, "600 K": 6.5, "900 K": 11}, "doping_at_that_power_factor_per_cm3": {"300 K": 1e+21, "600 K": 1e+21, "900 K": 1e+21}, "seebeck_coefficient_at_that_power_factor_microvolt_per_K": {"300 K": 19, "600 K": 35, "900 K": 44}, "overlap_of_these_bands_eV": 0.63}, "structure": {"cell": {"a": 4.798, "c": 7.776}, "sites": [["Pr", "2a", 0, 0, 0], ["Ag", "2b", "1/3", "2/3", 0.199], ["Sn", "2b", "1/3", "2/3", 0.7795]], "relaxed_in": "r²SCAN", "starting_structure": "a calculated one from the Materials Project"}, "ground_state": {"method": "r²SCAN", "program": "our DFT code", "energy_above_hull_meV_per_atom": 0, "magnetic_order_without_4f_moments": "none"}, "notes_on_the_results": {"notes": ["The undoped crystal's own electrons and holes change the coefficient by 10 μV/K or more up to 10²⁰ per cm³ at 300 K, up to 10²⁰ at 600 K and up to 10²⁰ at 900 K, and the second set's often at heavier doping and lower temperature too. Those values, of which some even have their sign reversed, hang on the overlap, and on giving electrons and holes the same relaxation time. r²SCAN can close a real gap. In our DFT code and without spin–orbit coupling, HSE06 gives these bands no gap.", "The bands have an overlap of 0.63 eV, against an overlap of 0.64 eV without spin–orbit coupling. A narrow gap or an overlap can change much with the method, and these results with it. The 4f electrons of Pr are held in the core. That leaves out their moments, which would scatter the carriers, and their levels, which may lie in the gap and trap them.", "Within 0.3 eV of their top, the valence bands have maxima at a point near k = (0, 0, 0.17) (2 valleys, shared by 2 bands). Here k is in the reciprocal axes of the conventional cell. Valleys with a barrier of under 15 meV between them count as one.", "If the real crystal has a gap, even HSE06 may leave it too narrow or closed, since the structure was relaxed without one, which can move the bonds that set it.", "The undoped values hang on the overlap, and the coefficient above all on the assumption that electrons and holes have the same relaxation time. At 300, 600 and 900 K the two sets disagree even in its sign, so the bands alone don't settle it.", "The highest power factor is sought among the dopings of 10¹⁷ to 10²¹ per cm³ that give the coefficient the carriers' own sign, and leave the Fermi level within 0.5 eV of the overlap. At 300, 600 and 900 K it is still rising at one of those limits. At 300, 600 and 900 K its coefficient is under 100 μV/K in size, so the carriers' own conduction of heat would leave a poor thermoelectric.", "The remaining notes are on the crystal's structure and ground state.", "Learned potentials relaxed some other structures of this formula and put them higher, and DFT didn't calculate them, so one may still be lower."]}, "run_times": {"this_property": ["VASP, r²SCAN single point, 2 runs (6 atoms): 56 s (48 k-points, light settings) and 2.8 min (405 k-points) on 4 vCPUs (AMD EPYC).", "VASP, r²SCAN single point with band energies (6 atoms, 320 k-points, bands at 331 k-points): 27 min on 4 vCPUs (AMD EPYC).", "VASP, r²SCAN+SOC single point with band energies, 4 runs (6 atoms, 486 k-points): from 25 min (bands at 30 k-points) to 63 min (bands at 245 k-points) on 16 vCPUs (AMD EPYC), summing to 3.2 h.", "BoltzTraP2, band interpolation and Boltzmann transport (6 atoms, 22 bands, 668 irreducible k-points): 41 s on 4 vCPUs (Intel Xeon).", "BoltzTraP2, band interpolation and search for valleys (6 atoms, 22 bands, 668 irreducible k-points): 27 s on 4 vCPUs (Intel Xeon).", "Together these used 53 vCPU-hours."]}}